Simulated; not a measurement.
{"formula": "Na2Ni(SeO3)2", "space_group": "P-3", "property": "relaxed structure and formation energy", "method": {"name": "r²SCAN+U (U = 2.4 eV on Ni)", "program": "dft", "known_error": "On oxides and halides with a U in our tests, it missed measured formation enthalpies by 0.03 eV per atom and volumes by 1% on average. Its competing phases and elements may have used any of our builds. Put on one zero, their energies agreed within 0.13 meV per atom in nine of ten, but about one magnetic run in fifty ended in another state."}, "notes": ["A learned potential took the relaxation's first steps, and DFT finished it. No distortion of lower symmetry was looked for, except any that an order of spins or orbitals brings, so the crystal may be unstable against one.", "The hull is built from a list of measured and predicted phases of these elements, in the same method. Most of those were relaxed by a learned potential and then loosely by DFT, which in a few left the potential's cell as it was.", "The energies of the metals with a U, and of O₂, F₂ and Cl₂, each have a shift that is fitted to measured formation enthalpies.", "The formation energy is relative to bcc Na, Ni's fitted energy, trigonal Se and O₂'s fitted energy.", "Our list of phases has no other structure of this formula, so none was compared.", "Its gap is called direct or indirect in the zone of the magnetic cell, which is twice as large as the crystal's primitive cell and folds its bands.", "In our tests on oxides of divalent Mn or Ni, the gap in r²SCAN with a U was mostly too narrow, by up to 1.8 eV.", "r²SCAN+U can choose the wrong magnetic order, or give one to a crystal that really has none."], "structure": {"cell": {"a": 5.399, "c": 5.822}, "sites": [["Na", "2d", "1/3", "2/3", 0.4052], ["Ni", "1a", 0, 0, 0], ["Se", "2d", "1/3", "2/3", 0.9101], ["O", "6g", 0.1057, 0.3515, 0.7763]], "relaxed_in": "r²SCAN+U (U = 2.4 eV on Ni)", "before_relaxation": {"source": "a calculated one from the Alexandria database", "space_group": "P-3", "cell": {"a": 5.459, "c": 5.918}, "sites": [["Na", "2d", "1/3", "2/3", 0.4072], ["Ni", "1a", 0, 0, 0], ["Se", "2d", "1/3", "2/3", 0.9127], ["O", "6g", 0.0979, 0.352, 0.7783]]}}, "values": {"formation_energy_eV_per_atom": -1.334, "energy_above_hull_meV_per_atom": 59, "band_gap_eV": 3.95, "gap_is_direct": false, "least_direct_gap_eV": 4.04, "density_g_per_cm3": 4.05, "volume_Å3_per_atom": 13.36, "magnetic_order": "antiferromagnetic", "kind_of_order_is_decided_in_this_method": true, "net_moment_μB_per_formula_unit": 0.0, "dimensions_of_bonding": 3, "is_polar": false, "nearest_neighbours_Å": {"Se–O": 1.71, "Ni–O": 2.13, "Na–O": 2.55}, "neighbours": {"Na": "6 O (3 at 2.55 and 3 at 2.64 Å) and 2 Se at 2.88 and 2.94 Å [3 more Se at 3.62 Å]", "Ni": "6 O at 2.13 Å [NiO₆ octahedron, angles 87 to 93°]", "Se": "3 O at 1.71 Å and 2 Na at 2.88 and 2.94 Å", "O": "1 Se at 1.71 Å, 1 Ni at 2.13 Å (Se–O–Ni 110°) and 2 Na at 2.55 and 2.64 Å"}, "shortest_distances_of_other_pairs_Å": {"Na–Na": 3.31, "Na–Ni": 3.91}, "lowest_mixture_of_other_formulas": [{"formula": "Na2SeO3", "space_group": "P2_1/c", "share_of_atoms": 0.545, "formation_energy_eV_per_atom": -1.647, "structure_is_from": "the Materials Project"}, {"formula": "NiSeO3", "space_group": "C2/c", "share_of_atoms": 0.455, "formation_energy_eV_per_atom": -1.089, "structure_is_from": "the Materials Project"}], "energy_above_that_mixture_meV_per_atom": 59}, "notes_on_the_results": {"notes": ["Through its 6 O, Na shares a face with 1 Se, edges with 3 Na, and corners with 6 Ni and 3 Se. Through its 6 O, Ni shares corners with 12 Na and 6 Se. Through its 3 O, Se shares a face with 1 Na, and corners with 3 Na and 3 Ni.", "Occupations of the d shells' natural orbitals, out of 1 for each spin, with U = 2.4 eV on Ni: Ni, majority 1.00 × 5 and minority 1.00 × 3, 0.13 × 2."]}, "run_times": {"relaxation_and_ground_state": ["The learned potential PET-OMat, first guess at the structure, which DFT may not use (11 atoms): 8 s on 4 vCPUs (AMD EPYC).", "r²SCAN+U single point, 4 runs: from 7 s (11 atoms, 4×4×4 k-mesh, light settings) to 20 s (11 atoms, 72 k-points, spin-polarised) on 4 vCPUs (Intel Xeon), summing to 50 s.", "r²SCAN+U single point, 4 runs (spin-polarised): from 9 s (22 atoms, 32 k-points, light settings) to 42 s (22 atoms, 162 k-points) on 16 vCPUs (Intel Xeon), summing to 72 s.", "r²SCAN+U relaxation (11 atoms, 72 k-points, spin-polarised, 6 steps): 15 s on 16 vCPUs (Intel Xeon).", "r²SCAN+U single point with band energies, 2 runs (22 atoms, 162 k-points, spin-polarised): 43 s (bands at 73 k-points) and 1.8 min (bands at 141 k-points) on 16 vCPUs (Intel Xeon).", "Together these used 67 vCPU-minutes."]}}